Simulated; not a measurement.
{"formula": "YScCuIn", "space_group": "F-43m", "property": "plasma frequency and Fermi velocity", "method": {"name": "r²SCAN", "program": "The DFT code and BoltzTraP2 26.3.1", "known_error": "In our tests on 28 metals, its plasma frequencies missed the measured ones by 13% in the median and were mostly too high, most of all in the magnets Fe and FeSn, at 1.7 and 2.6 times the measured."}, "notes": ["BoltzTraP2 interpolated the bands from 220 irreducible k-points. The sums over the Fermi surface are at 300 K, without spin–orbit coupling. The plasma frequency is Drude's, unscreened. All electrons are taken to have one mean free path λ, which isn't calculated. Correlations that make electrons heavier are left out."], "structure": {"cell": {"a": 7.063}, "sites": [["Y", "4a", 0, 0, 0], ["Sc", "4b", 0.5, 0.5, 0.5], ["Cu", "4c", 0.25, 0.25, 0.25], ["In", "4d", 0.75, 0.75, 0.75]], "relaxed_in": "r²SCAN", "starting_structure": "a calculated one from the Alexandria database"}, "values": {"plasma_frequency_eV": 3.07, "rms_fermi_velocity_1e5_m_per_s": 3.6, "resistivity_times_mean_free_path_1e-16_ohm_m2": 19.6}, "ground_state": {"method": "r²SCAN", "program": "dft", "energy_above_hull_meV_per_atom": 104, "magnetic_order": "none"}, "notes_on_the_results": {"notes": ["On their own k-mesh, these sums have 0.61 states per eV and atom at the Fermi level."]}, "run_times": {"this_property": ["r²SCAN single point with band energies, 5 runs (4 atoms, 8×8×8 k-mesh): from 5 s (bands at 45 k-points) to 18 s (bands at 320 k-points) on 4 vCPUs (AMD EPYC), summing to 53 s.", "BoltzTraP2, band interpolation and Boltzmann transport, 3 runs (4 atoms, 3 bands): from 4 s (45 irreducible k-points) to 6 s (220 irreducible k-points) on 4 vCPUs (AMD EPYC), summing to 16 s.", "Together these used 4.6 vCPU-minutes."]}}